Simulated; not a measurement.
{"formula": "CdSnAs2", "space_group": "I-42d", "property": "the band gap as a Kohn–Sham gap plus an explicit derivative discontinuity", "method": {"name": "the GLLB-SC potential, starting from the crystal as relaxed in r²SCAN+rVV10", "program": "GPAW 26.7.0", "run_in": "GLLB-SC", "in_general": "Kuisma and colleagues' potential (2010) models exact exchange, and jumps when an electron is added. It runs self-consistently on the ground state's structure, in any antiferromagnetic order, without spin–orbit coupling. Against measured gaps (Tran and Blaha's list, 2017), at measured cells, ours err by 0.35 eV without bias for 29 common s–p semiconductors. They average 0.8 eV too high for 19 wide-gap insulators, and 0.9 too low for four copper(I) compounds. GPAW gives the levels and the discontinuity, and our own scripts find the band edges. Any check in JDFTx uses pseudopotentials from an atomic solver of our own, since it can't read GPAW's files."}, "values": {"band_gap_in_GLLB-SC_in_eV": 0, "excess_of_the_least_direct_gap_over_the_band_gap_in_GLLB-SC_in_eV": null}, "structure": {"cell": {"a": 6.115, "c": 11.967}, "sites": [["Cd", "4a", 0, 0, 0], ["Sn", "4b", 0, 0, 0.5], ["As", "8d", 0.2541, 0.25, 0.125]], "relaxed_in": "r²SCAN+rVV10", "starting_structure": "a calculated one from the Materials Project"}, "notes_on_the_results": {"notes": ["Band gap in GLLB-SC, by GPAW, on the structure that r²SCAN+rVV10 gave: none, or under 0.05 eV, as the valence and conduction bands touch or nearly do. The valence bands' top is at a point near k = (0.03, 0, 0), and the conduction bands' bottom at a point near k = (0.01, 0.01, 0). The bands cross or nearly do, for instance at a point near k = (0.01, 0.01, 0). Here k is in the reciprocal axes of the conventional cell.", "The Kohn–Sham levels lie 0.01 eV apart, and the derivative discontinuity raises the empty ones by 0.00 eV.", "Band gap in r²SCAN+rVV10 itself, by our DFT code in the ground state: none, or under 0.05 eV, as the valence and conduction bands touch or nearly do. The valence bands' top is at a point near k = (0.03, 0, 0), and the conduction bands' bottom at Γ. The bands cross or nearly do, for instance at a point near k = (0.01, 0, 0)."]}, "run_times": {"this_calculation": ["GPAW, GLLB-SC ground state and band-edge search (8 atoms, 5×5×5 k-mesh): 4.6 min on 16 vCPUs (AMD EPYC)."]}}